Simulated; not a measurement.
{"formula": "Sc3P2", "space_group": "Pnma", "property": "surface energy and work function", "of": {"face": "(0 0 1)", "termination": "half a plane of P, with Sc at 0.65 Å, Sc at 1.36 Å, P at 1.83 Å, Sc at 2.02 Å, Sc at 3.04 Å, P at 3.24 Å, Sc at 3.71 Å, Sc at 4.42 Å and 2 P at 5.05 Å beneath it as cut"}, "method": {"name": "r²SCAN on a slab", "program": "dft", "known_error": "In our r²SCAN tests on four faces of Fe and Ni, work functions were 0.25 to 1.0 eV too low, and Fe's mean surface energy matched measurement; other magnets' are untested."}, "notes": ["The slab was started in the crystal's magnetic order, and no other was tried at the face.", "The surface stress is rough: in our test on one face of a metal, it went from 0.8 to 1.9 N/m with the mesh and the thickness.", "The cut leaves half of one plane on each side, and a face that ends in a whole plane can have very different values.", "The cut breaks 21.1 Sc–P (2.69 to 2.75 Å) and 15.8 Sc–Sc (3.04 to 3.40 Å) bonds per nm², for the two new faces together.", "The slab is bare and stoichiometric. A learned potential (PET-OMat) chose its cut and starting positions, from which r²SCAN relaxed it. A reconstruction may have been missed, and no other thickness was tried."], "caution": "The crystal's structure or ground state is in some doubt; see the notes after the results.", "values": {"surface_energy_J_per_m2": 1.21, "work_function_eV": 3.54, "tensile_surface_stress_averaged_over_directions_N_per_m": 0.6, "outer_atoms_move_out_from_slab_middle_A": {"P": -0.35}}, "structure": {"cell": {"a": 10.166, "b": 3.724, "c": 10.05}, "sites": [["Sc", "4c", 0.0463, 0.25, 0.133], ["Sc", "4c", 0.2241, 0.25, 0.8006], ["Sc", "4c", 0.3743, 0.25, 0.0622], ["P", "4c", 0.3137, 0.25, 0.4979], ["P", "4c", 0.4886, 0.25, 0.8204]], "relaxed_in": "r²SCAN", "starting_structure": "a calculated one from the Materials Project", "slab": {"atoms": 40, "thickness_A": 20.1, "surface_cell": {"a": 3.72, "b": 10.17, "gamma": 90.0}}}, "ground_state": {"method": "r²SCAN", "program": "dft", "energy_above_hull_meV_per_atom": 19, "magnetic_order": "ferromagnetic", "kind_of_order_is_decided_in_this_method": false}, "notes_on_the_results": {"notes": ["The remaining notes are on the crystal's structure and ground state.", "The crystal lies 19 meV per atom above another structure of this formula, one from the Materials Project in space group Pnma too but with its atoms arranged differently.", "The magnetic order is undecided, since the lowest states are too close to rank with confidence. DFT often gives a metal weak moments that the real one lacks, so this one's may not be real."]}, "run_times": {"this_property": ["The learned potential PET-OMat, first guess at the structure, which DFT may not use (20 atoms): 9 s on 4 vCPUs (AMD EPYC).", "The learned potential PET-OMat, screening and relaxations of candidate slabs, 4 runs: from 46 s (at most 96 atoms, 1 face) to 3.5 min (at most 96 atoms, 12 faces) on 16 vCPUs, summing to 6.9 min.", "r²SCAN relaxation in a fixed cell, 3 runs (40 atoms, spin-polarised, cell with vacuum): from 2.0 min (40 k-points, 5 steps) to 5.2 min (40 k-points, 6 steps) on 16 vCPUs, summing to 9.3 min.", "r²SCAN single point, 6 runs (spin-polarised): from 51 s (20 atoms, 630 k-points) to 5.3 min (40 atoms, 90 k-points, cell with vacuum) on 16 vCPUs (AMD EPYC), summing to 14 min.", "Together these used 7.9 vCPU-hours.", "These runs were for 3 cuts of its faces together."]}}